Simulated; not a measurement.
{"material": "amorphous In₅₀Sn₂₈Al₁₆Zn₆ oxide", "nominal_atomic_percent": {"Al": 6.13, "In": 19.16, "O": 61.69, "Sn": 10.73, "Zn": 2.3}, "how_its_cells_were_made": "The learned potential PET-MAD-S 1.6 cooled 6 melts of about 102 atoms (starting temperature 3400 to 3900 K) at 75 to 86 K/ps, with its pressure corrected to DFT's, to 45% of their starting temperature, and then to 300 K in a few ps. VASP, in r²SCAN+rVV10 without spin, then relaxed each glass's atoms and volume at 0 K. Springs kept the hot anions from pairing. So fast a quench leaves more disorder than a real glass has, and the composition may really crystallise or unmix.", "cell": "Number 4 of 6. One cell's values scatter about the glass's.", "atoms_in_the_cell": {"Al": 6, "In": 20, "O": 63, "Sn": 11, "Zn": 2}, "structure": {"method": "A learned potential's quench, last relaxed in r²SCAN+rVV10 by our DFT code.", "cubic_cell_side_angstrom": 10.9, "positions_angstrom": {"Al": [[0.5, 4.53, 9.34], [8.15, 2.71, 5.03], [4.68, 1.84, 5.23], [1.37, 7.38, 10.66], [9.35, 2.68, 9.62], [9.0, 0.05, 6.58]], "In": [[1.62, 2.21, 3.7], [6.87, 6.08, 2.64], [9.04, 3.15, 1.83], [4.86, 5.4, 5.6], [9.57, 10.73, 3.48], [3.59, 4.18, 10.01], [6.83, 1.8, 7.49], [2.23, 6.6, 7.54], [4.04, 7.5, 1.84], [6.62, 1.03, 3.12], [1.42, 10.6, 5.93], [4.79, 3.8, 2.5], [10.43, 4.26, 6.43], [2.45, 3.02, 6.88], [6.87, 8.9, 4.56], [1.27, 10.0, 2.22], [10.09, 8.15, 7.63], [1.31, 10.22, 9.51], [1.35, 5.07, 2.27], [9.39, 10.65, 10.64]], "O": [[6.13, 7.22, 9.07], [4.65, 1.79, 3.28], [2.26, 8.13, 9.04], [0.25, 6.31, 9.66], [4.98, 1.06, 6.86], [7.67, 3.17, 8.94], [8.68, 4.36, 5.19], [8.28, 7.16, 4.13], [4.99, 8.56, 0.3], [8.47, 10.16, 5.12], [0.22, 5.93, 4.01], [10.32, 3.48, 8.39], [3.18, 0.11, 10.33], [8.78, 5.29, 2.05], [0.88, 7.77, 6.49], [7.78, 10.77, 7.85], [3.43, 9.85, 2.3], [6.11, 7.18, 5.55], [8.59, 7.68, 1.27], [0.19, 3.2, 2.24], [0.05, 8.64, 3.49], [2.42, 6.9, 2.88], [5.13, 5.67, 1.55], [4.11, 3.48, 5.76], [0.21, 6.56, 1.24], [5.85, 0.3, 1.15], [5.99, 8.07, 2.7], [5.66, 10.55, 4.5], [6.59, 4.98, 6.98], [2.95, 1.11, 5.12], [4.88, 9.45, 8.47], [10.53, 10.24, 6.92], [0.6, 0.35, 4.05], [5.69, 4.24, 10.17], [2.24, 0.09, 7.81], [3.95, 5.85, 8.58], [0.86, 2.96, 5.57], [3.36, 2.56, 8.65], [6.01, 4.78, 3.99], [7.73, 10.12, 2.6], [2.97, 6.64, 0.11], [10.74, 1.31, 9.98], [1.62, 3.98, 10.64], [1.44, 4.72, 7.78], [4.37, 2.59, 0.61], [6.49, 2.22, 5.19], [9.65, 6.15, 6.87], [8.02, 8.14, 7.14], [2.51, 9.15, 4.92], [7.61, 9.55, 10.31], [6.86, 3.01, 1.77], [8.39, 1.72, 0.03], [3.0, 6.29, 5.64], [8.42, 6.15, 9.42], [9.8, 4.04, 10.78], [10.35, 9.17, 9.43], [8.63, 1.87, 3.52], [1.34, 9.01, 0.41], [10.31, 10.81, 1.56], [8.82, 1.82, 6.42], [5.84, 1.17, 9.35], [1.99, 1.18, 1.76], [2.77, 3.86, 3.03]], "Sn": [[9.85, 7.09, 2.89], [4.06, 0.59, 8.57], [6.7, 9.22, 1.15], [6.86, 9.07, 8.48], [4.21, 7.68, 9.56], [1.59, 7.4, 4.62], [6.78, 5.24, 8.91], [7.89, 6.21, 5.95], [9.44, 6.08, 0.13], [3.86, 0.68, 1.25], [6.39, 2.35, 10.81]], "Zn": [[3.86, 10.23, 4.2], [0.89, 2.24, 0.52]]}}, "density": {"method": "The volume that VASP's r²SCAN+rVV10 gave after the learned potential's quench.", "known_error": "It was 4% from the measured density (root mean square) in 45 oxide glasses and dense films.", "g_per_cm3": 6.29}, "thermal_conductivity": {"method": "Calculated by the harmonic theory of Allen and Feldman, in r²SCAN+rVV10 without spin, by our plane-wave PAW DFT code. That relaxed the cell's atoms again at its volume, to 0.003 eV/Å, and found its force constants by perturbation theory, at 500 eV and Γ. They were interpolated to 4×4×4 wavevectors, with the long-ranged forces of the Born charges. A mode's diffusivity sums its couplings to the others by the heat flux, and we gave that sum's delta function a Gaussian's standard deviation of 1.1 meV, which is four spacings of the lower half of the modes. The modes have Bose–Einstein statistics, and the structure is frozen at every temperature. Anharmonicity, the long free paths of sound waves, any electrons' heat and a film's interfaces are left out.", "known_error": "It usually reads low, and it failed its check on films. For about 55 bulk oxide glasses at room temperature, it gave a median 0.8 of the measured value, and 0.65 to 1.1 for eight in ten. About a quarter of those were measured as diffusivities, which we multiplied by our own heat capacities. For 19 oxide and nitride films the median was 0.8 too, but that range was 0.5 to 1.6, and it predicted the changes between one laboratory's films no better than assuming none. In–Zn and In–Ga–Zn oxides read 0.45 to 0.75, and no oxide of Hf or Zr could be checked. Other temperatures are nearly unchecked, and the cold values can be much lower still, as Si₃N₄'s was at 100 K.", "at_300_k_w_per_m_k": 0.802, "along_x_y_and_z_at_300_k_w_per_m_k": [0.917, 0.73, 0.759], "by_temperature_w_per_m_k": {"100 K": 0.441, "150 K": 0.585, "200 K": 0.685, "250 K": 0.754, "300 K": 0.802, "400 K": 0.861, "500 K": 0.893, "600 K": 0.912}}, "dielectric_response": {"method": "Perturbation theory in r²SCAN+rVV10 by our DFT code, on a shifted 2×2×2 mesh, with the ions' part from the harmonic modes at Γ. One soft mode can dominate that part in a cell.", "known_error": "These weren't themselves checked against measurements. In 356 oxide cells both constants were a median 2% above those of a method in VASP, whose static constant erred by about 25% against measured oxides. That one was 1.6 to 1.8 times too high for five of nine films with much La or Zr, and only 0.4 to 0.6 of the four highest measured constants, those of Nb₂O₅, SrTa₂O₆, LaLuO₃ and a bismuth borate.", "electronic_dielectric_constant": 4.15, "static_dielectric_constant": 16.7, "mean_born_charges_e": {"Al": 2.87, "In": 3.28, "O": -2.08, "Sn": 4.01, "Zn": 2.13}}, "run_times": ["r²SCAN+rVV10 relaxation, perturbation theory with a field and Allen–Feldman sums in our DFT code (102 atoms): 582 s on 16 vCPUs (AMD EPYC)."]}